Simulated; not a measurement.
{"formula": "Fe2IrB", "space_group": "Cmcm", "property": "plasma frequency and Fermi velocity", "method": {"name": "r²SCAN", "program": "The DFT code and BoltzTraP2 26.3.1", "known_error": "In our tests on 28 metals, its plasma frequencies missed the measured ones by 13% in the median and were mostly too high, most of all in the magnets Fe and FeSn, at 1.7 and 2.6 times the measured."}, "notes": ["BoltzTraP2 interpolated the bands from 396 irreducible k-points. The sums over the Fermi surface are at 300 K, without spin–orbit coupling. The plasma frequency is Drude's, unscreened. All electrons are taken to have one mean free path λ, which isn't calculated. Correlations that make electrons heavier are left out.", "These are the figures of the magnetic order that is given, and can change much with that order.", "The remaining notes are on the crystal's structure and ground state.", "r²SCAN puts the magnetic metals Cr, Fe and Co too low in energy beside many of their compounds, so one that has been made can seem unstable, most of all where that element is among its competing phases.", "r²SCAN can give a metal moments that are too large, or that the real one lacks, and can choose the wrong order."], "structure": {"cell": {"a": 2.843, "b": 8.631, "c": 7.011}, "sites": [["Fe", "8f", 0, 0.1435, 0.0608], ["Ir", "4c", 0, 0.4317, 0.25], ["B", "4c", 0, 0.7418, 0.25]], "relaxed_in": "r²SCAN", "starting_structure": "a calculated one from the Alexandria database"}, "values": {"plasma_frequency_eV": 4.34, "rms_fermi_velocity_1e5_m_per_s": 4.17, "resistivity_times_mean_free_path_1e-16_ohm_m2": 12.6, "lowest_plasma_frequency_eV": 4.24, "highest_plasma_frequency_eV": 4.52, "resistivity_times_mean_free_path_along_best_axis_1e-16_ohm_m2": 11.5, "resistivity_times_mean_free_path_along_worst_axis_1e-16_ohm_m2": 14.8, "spin_polarisation_of_current_percent": 58}, "ground_state": {"method": "r²SCAN", "program": "dft", "energy_above_hull_meV_per_atom": 50, "magnetic_order": "ferromagnetic"}, "notes_on_the_results": {"notes": ["The plasma frequency is 4.52 eV along c, 4.27 along b and 4.24 along a, with a root mean square of 4.34.", "The resistivity times λ is 11.5 × 10⁻¹⁶ Ω m² along c, 12.1 along a and 14.8 along b, with a harmonic mean of 12.6.", "The mean plasma frequency is 3.86 eV for the majority spin and 2.00 eV for the minority spin, which add in squares. In these sums the two spins have 0.16 and 0.29 states per eV and atom, with root-mean-square velocities of 6.21 and 2.39 × 10⁵ m/s. With one relaxation time, the current's spin polarisation is 58%, in favour of the majority spin."]}, "run_times": {"this_property": ["r²SCAN single point with band energies, 3 runs (8 atoms, 960 k-points, spin-polarised): from 13 s (bands at 168 k-points) to 19 s (bands at 396 k-points) on 16 vCPUs (AMD EPYC), summing to 49 s.", "BoltzTraP2, band interpolation and Boltzmann transport, 2 runs (8 atoms, 12 bands): 11 s (168 irreducible k-points) and 12 s (396 irreducible k-points) on 4 vCPUs (AMD EPYC).", "Together these used 15 vCPU-minutes."]}}